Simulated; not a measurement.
{"formula": "EuSe", "space_group": "Fm-3m", "property": "the optical frequencies, with the atoms that move in each", "method": {"name": "lattice dynamics at Γ, starting from the crystal as relaxed in HSEsol", "program": "our DFT code", "run_in": "HSEsol", "as_run": ["Our DFT code calculated the vibrations at Γ by perturbation theory in HSEsol, for the relaxed crystal, in its magnetic order."], "in_general": "The harmonic frequencies at the zone centre of the primitive cell are calculated in the ground state's own method and magnetic order, for a metal or an insulator. They leave out the longitudinal shift, anharmonicity and the rest of the zone, so they can't show that a crystal is stable. Against 15 or more crystals' measurements, r²SCAN's and HSE06's highest frequency was typically 2 or 3% off, more if soft. Our DFT code gives the force constants, or VASP the forces on displaced atoms, from which our own scripts take them. The scripts impose the crystal's symmetry and the acoustic sum rule, and find the modes."}, "values": {"lowest_optical_vibration_at_Γ_in_cm⁻¹": 127, "highest_vibration_at_Γ_without_the_longitudinal_shift_in_cm⁻¹": 127}, "structure": {"cell": {"a": 6.122}, "sites": [["Eu", "4a", 0, 0, 0], ["Se", "4b", 0.5, 0.5, 0.5]], "relaxed_in": "HSEsol", "starting_structure": "a measured one from the Crystallography Open Database"}, "notes_on_the_results": {"notes": ["Our DFT code calculated the vibrations at Γ by perturbation theory in HSEsol, for the relaxed crystal, in its magnetic order.", "Optical vibrations at Γ in cm⁻¹: 127 (×3). Its kinetic energy is 66% Se and 34% Eu.", "Each element's frequency in cm⁻¹, if one of its atoms moved in every primitive cell, all in step, with the other atoms held, as a root mean square over sites and directions: Eu 74 and Se 103. The root mean square of all the frequencies at Γ, with the three acoustic ones as zero, is 90 cm⁻¹."]}, "run_times": {"this_calculation": ["Our DFT code, HSEsol DFPT Γ-point phonons with their ground state (2 atoms, 9×9×9 k-mesh, spin-polarised): 3.6 min on 32 vCPUs (Intel Xeon)."]}}